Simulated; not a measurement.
{"material": "SrZr₀.₂₅Ti₀.₇₅O₃/K₀.₅Na₀.₅SbO₃ on K₀.₅Na₀.₅SbO₃(001)", "family": "junctions of perovskite oxides", "design": {"substrate": "K0.5Na0.5SbO3", "face": "001", "first": "SrZr0.25Ti0.75O3", "second": "K0.5Na0.5SbO3"}, "junction": "SrZr₀.₂₅Ti₀.₇₅O₃/K₀.₅Na₀.₅SbO₃ on K₀.₅Na₀.₅SbO₃(001)", "structure": "perovskite", "substrate": "K₀.₅Na₀.₅SbO₃", "face": "(001)", "method": {"program": "dft", "version": "0.2.0 for most permittivities and relaxations of superlattices", "settings": "PAW at 520 eV. Each layer is relaxed in r²SCAN as a strained bulk crystal. Its band edges are those of a dielectric-dependent hybrid, which is PBE0 with its share of exact exchange set once to the inverse of the layer's electronic permittivity in r²SCAN. r²SCAN adds the shifts from a finer k-mesh and from spin–orbit coupling. The potentials at the atoms of an r²SCAN superlattice line up the two layers, whose middles are held while the interfaces relax, and the barriers are the mean of its two interfaces'."}, "check_against_measurements": {"summary": "The barrier for holes was compared with five measured junctions (Schafranek et al., 2011; Treske et al., 2015; Baniecki et al., 2017; Kim et al., 2019; Hoffmann et al., 2026), which are too few for a verdict. Two of the five are photoemission values that their authors think 0.3 and 0.4 eV too small, and two more junctions were left out since laboratories disagree. Its mean error was 0.58 eV in a value, more than the measured values' mean size of 0.34 eV, and 0.43 eV in a change between two junctions, which beats predicting no change (0.73 eV) only through one of the five. Two barriers calculated as 1.1 eV were measured as 0.16 and 0.30 eV, and one calculated as −0.54 eV as 0.15 eV. HSE06, which hadn't been chosen beforehand, did better on the same five, with 0.37 eV in a value and 0.16 eV in a change. The barrier for electrons did worse than predicting no change, with a mean error of 1.2 eV on six junctions, whose values were derived from valence offsets and gaps, or from tunnelling fits that their authors call underestimates (Kim et al., 2017 and 2019; Cho et al., 2021). Alloys and the gaps are unchecked.", "properties": {"barrier for holes": {"bar": "missed, with too few cases, an error in a change of 0.43 eV, against a bar of 0.35 and 0.73 for predicting no change, and an error in a value of 0.58 eV, against a bar of 0.17", "least_change_taken_as_resolved": "0.75 eV"}}, "failed": {"barrier for electrons": "an error in a change of 0.83 eV, against a bar of 0.13 and 0.27 for predicting no change"}}, "warnings": "An alloy is one small ordered cell, the interfaces are undoped, and the atoms don't vibrate. Whether a layer could be grown, or would relax its strain, separate or take another structure, is untested. Each bulk layer keeps a centre of inversion, so a ferroelectric is calculated unpolarised. The superlattice's free planes can polarise. In five junctions with a titanate, barring their moves in the plane changed the r²SCAN line-up by up to 0.05 eV. Relaxed in the DFT code's r²SCAN, eleven alloys' lattice constants lay from 0.1% below to 0.8% above the interpolated ones, so an alloy's strains can be out by that much. Two B cations in equal amounts are in rock-salt order, whose gap may be far from a random alloy's. The layers share an AO plane at one interface and a BO₂ plane at the other, and the barriers are the mean of the two. Those planes leave no charge even where the cations' valences differ, so any electron gas is left out.", "definitions": "The barrier for electrons is the second layer's conduction edge less the first's, and that for holes is the first's valence edge less the second's. Of the four methods, the last is the result, and the only one that the check against measurements speaks of. The substrate only sets the lattice in the plane. Strain is positive under tension, against a lattice that in an alloy is interpolated linearly between calculated ones.", "barriers_from_the_first_layer_into_the_second_eV": {"r²SCAN": {"electrons": -1.671, "holes": 0.354}, "HSE06": {"electrons": -2.13, "holes": 0.535}, "dielectric-dependent hybrid": {"electrons": -1.992, "holes": 0.807}, "that hybrid with spin–orbit coupling": {"electrons": -1.988, "holes": 0.815}}, "calculated_alignment": "staggered (type II)", "layers": [{"material": "SrZr₀.₂₅Ti₀.₇₅O₃", "is_an_ordered_model_of_an_alloy": true, "strains_along_the_cell_vectors_in_the_plane_percent": [-1.43, -1.43], "principal_strains_in_the_plane_percent": [-1.43, -1.43], "strain_along_the_growth_percent": 1.6, "mean_bonds_A": {"Zr–O": 2.066, "Ti–O": 1.96}, "mean_B_O_B_angles_degrees": {"in the plane": 164.1, "across the plane": 179.8}, "electronic_permittivity_r2scan": 5.23, "share_of_exact_exchange": 0.191, "orbitals_of_the_edges_r2scan": {"valence": {"O 2p": 0.995}, "conduction": {"Ti 3d": 0.998}}, "gap_eV": {"r²SCAN": 2.466, "HSE06": 3.555, "dielectric-dependent hybrid": 3.756, "that hybrid with spin–orbit coupling": 3.75}, "structure_before_relaxing_A": {"symbols": ["O", "O", "O", "O", "O", "O", "O", "O", "O", "O", "O", "O", "Zr", "Ti", "Ti", "Ti", "Sr", "Sr", "Sr", "Sr"], "cell": [[5.516, 0.0, 0.0], [0.0, 5.516, 0.0], [0.0, 0.0, 7.982669]], "positions": [[1.2411, 1.5169, -0.199565], [3.9991, 1.2411, 0.199565], [1.5169, 4.2749, -0.199565], [4.2749, 3.9991, 0.199565], [0.275802, 0.0, 1.995667], [2.482198, 2.758, 1.995667], [1.2411, 1.5169, 4.1909], [3.9991, 1.2411, 3.791769], [1.5169, 4.2749, 4.1909], [4.2749, 3.9991, 3.791769], [-0.275802, 0.0, 5.987002], [3.033802, 2.758, 5.987002], [0.0, 0.0, 0.0], [2.758, 2.758, 0.0], [0.0, 0.0, 3.991334], [2.758, 2.758, 3.991334], [2.758, 0.0, 1.995667], [0.0, 2.758, 1.995667], [2.758, 0.0, 5.987002], [0.0, 2.758, 5.987002]]}, "structure_after_relaxing_A": {"symbols": ["O", "O", "O", "O", "O", "O", "O", "O", "O", "O", "O", "O", "Zr", "Ti", "Ti", "Ti", "Sr", "Sr", "Sr", "Sr"], "cell": [[5.516, 0.0, 0.0], [0.0, 5.516, 0.0], [-4.5e-05, -0.000843, 8.040715]], "positions": [[1.131547, 1.719825, 8.03802], [3.795331, 1.131587, 0.002796], [1.720623, 4.383571, 8.037919], [4.384408, 3.795333, 0.002696], [0.003992, -0.000355, 2.07862], [2.754134, 2.758188, 2.032725], [1.471252, 1.287273, 4.022928], [4.228284, 1.470846, 4.017436], [1.287671, 4.044311, 4.023279], [4.044703, 4.227885, 4.017787], [5.511963, -0.000488, 5.962095], [2.761821, 2.756969, 6.007991], [-0.0, -0.0, -0.0], [2.758, 2.758, -0.0], [-2.3e-05, -0.000421, 4.020358], [2.757977, 2.757579, 4.020358], [2.757589, -0.000842, 2.086701], [0.000413, 2.757421, 2.086442], [2.758366, -1e-06, 5.954015], [-0.000458, 2.757737, 5.954273]]}}, {"material": "K₀.₅Na₀.₅SbO₃", "is_an_ordered_model_of_an_alloy": true, "strains_along_the_cell_vectors_in_the_plane_percent": [0.0, 0.0], "principal_strains_in_the_plane_percent": [0.0, 0.0], "strain_along_the_growth_percent": 0.74, "mean_bonds_A": {"Sb–O": 1.981}, "mean_B_O_B_angles_degrees": {"in the plane": 161.7, "across the plane": 162.4}, "electronic_permittivity_r2scan": 4.18, "share_of_exact_exchange": 0.239, "orbitals_of_the_edges_r2scan": {"valence": {"O 2p": 0.999}, "conduction": {"O 2s": 0.153, "O 2p": 0.484, "Sb 5s": 0.333, "K 4s": 0.013, "Na 3s": 0.015}}, "gap_eV": {"r²SCAN": 1.149, "HSE06": 1.96, "dielectric-dependent hybrid": 2.571, "that hybrid with spin–orbit coupling": 2.577}, "structure_before_relaxing_A": {"symbols": ["O", "O", "O", "O", "O", "O", "O", "O", "O", "O", "O", "O", "Sb", "Sb", "Sb", "Sb", "K", "Na", "K", "Na"], "cell": [[5.516, 0.0, 0.0], [0.0, 5.516, 0.0], [0.0, 0.0, 7.801]], "positions": [[1.2411, 1.5169, -0.19502], [3.9991, 1.2411, 0.19502], [1.5169, 4.2749, -0.19502], [4.2749, 3.9991, 0.19502], [0.275807, 0.0, 1.95025], [2.482193, 2.758, 1.95025], [1.2411, 1.5169, 4.09552], [3.9991, 1.2411, 3.70548], [1.5169, 4.2749, 4.09552], [4.2749, 3.9991, 3.70548], [-0.275807, 0.0, 5.85075], [3.033807, 2.758, 5.85075], [0.0, 0.0, 0.0], [2.758, 2.758, 0.0], [0.0, 0.0, 3.9005], [2.758, 2.758, 3.9005], [2.758, 0.0, 1.95025], [0.0, 2.758, 1.95025], [2.758, 0.0, 5.85075], [0.0, 2.758, 5.85075]]}, "structure_after_relaxing_A": {"symbols": ["O", "O", "O", "O", "O", "O", "O", "O", "O", "O", "O", "O", "Sb", "Sb", "Sb", "Sb", "K", "Na", "K", "Na"], "cell": [[5.516, 0.0, 0.0], [0.0, 5.516, 0.0], [0.0, 0.0, 7.858382]], "positions": [[1.177326, 1.580605, 7.575973], [3.976721, 1.218639, 0.000683], [1.539279, 4.297361, 7.857699], [4.338674, 3.935395, 0.282408], [0.14704, 0.265925, 1.964595], [2.491161, 2.611451, 1.964595], [1.177326, 1.580605, 4.211599], [3.976721, 1.218639, 3.928508], [1.539279, 4.297361, 3.929873], [4.338674, 3.935395, 3.646782], [5.36896, -0.265925, 5.893786], [3.024839, 2.904549, 5.893786], [-0.0, 0.0, 0.0], [2.758, 2.758, 0.0], [-0.0, 0.0, 3.929191], [2.758, 2.758, 3.929191], [2.802361, -0.045026, 1.964595], [0.058822, 2.700937, 1.964595], [2.713639, 0.045026, 5.893786], [-0.058822, 2.815063, 5.893786]]}}], "superlattice": {"thicknesses_A": {"K₀.₅Na₀.₅SbO₃": 21.6, "SrZr₀.₂₅Ti₀.₇₅O₃": 26.1}, "atoms_held": [1, 3, 6, 8, 11, 14, 17, 20, 23, 26, 29, 31, 34, 36, 39, 42, 45, 48, 51, 53, 56, 59, 63, 66, 70, 73, 76, 79, 82, 85, 89, 92, 95, 98, 102, 105, 108, 111, 115, 118], "structure_before_relaxing_A": {"symbols": ["O", "O", "O", "O", "O", "O", "O", "O", "O", "O", "O", "O", "O", "O", "O", "O", "O", "O", "O", "O", "O", "O", "O", "O", "O", "O", "O", "O", "O", "O", "O", "O", "O", "Sb", "Sb", "Sb", "Sb", "Sb", "Sb", "Sb", "Sb", "Sb", "Sb", "Sb", "K", "K", "K", "Na", "Na", "Na", "K", "K", "Na", "Na", "Na", "O", "O", "O", "O", "O", "O", "O", "O", "O", "O", "O", "O", "O", "O", "O", "O", "O", "O", "O", "O", "O", "O", "O", "O", "O", "O", "O", "O", "O", "O", "O", "O", "O", "O", "O", "O", "O", "O", "O", "Zr", "Zr", "Zr", "Ti", "Ti", "Ti", "Ti", "Ti", "Ti", "Ti", "Ti", "Ti", "Ti", "Sr", "Sr", "Sr", "Sr", "Sr", "Sr", "Sr", "Sr", "Sr", "Sr", "Sr", "Sr", "Sr"], "cell": [[5.516, 0.0, 0.0], [0.0, 5.516, 0.0], [-0.000146, -0.00274, 47.742874]], "positions": [[1.17718, 1.577865, 47.460466], [1.177326, 1.580605, 7.575973], [1.177326, 1.580605, 15.434355], [3.976721, 1.218639, 7.859065], [3.976721, 1.218639, 15.717447], [1.539133, 4.294621, 47.742192], [1.539279, 4.297361, 7.857699], [1.539279, 4.297361, 15.716081], [4.338674, 3.935395, 8.14079], [4.338674, 3.935395, 15.999172], [0.14704, 0.265925, 1.964595], [0.14704, 0.265925, 9.822977], [0.14704, 0.265925, 17.681359], [2.491161, 2.611451, 1.964595], [2.491161, 2.611451, 9.822977], [2.491161, 2.611451, 17.681359], [1.177326, 1.580605, 4.211599], [1.177326, 1.580605, 12.069981], [1.177326, 1.580605, 19.928363], [3.976721, 1.218639, 3.928508], [3.976721, 1.218639, 11.78689], [3.976721, 1.218639, 19.645272], [1.539279, 4.297361, 3.929873], [1.539279, 4.297361, 11.788255], [1.539279, 4.297361, 19.646637], [4.338674, 3.935395, 3.646782], [4.338674, 3.935395, 11.505164], [4.338674, 3.935395, 19.363546], [5.36896, 5.250075, 5.893786], [5.36896, 5.250075, 13.752168], [3.024839, 2.904549, 5.893786], [3.024839, 2.904549, 13.752168], [3.024839, 2.904549, 21.61055], [-0.0, -0.0, 0.0], [-0.0, -0.0, 7.858382], [-0.0, -0.0, 15.716764], [2.758, 2.758, 7.858382], [2.758, 2.758, 15.716764], [-0.0, -0.0, 3.929191], [-0.0, -0.0, 11.787573], [-0.0, -0.0, 19.645955], [2.758, 2.758, 3.929191], [2.758, 2.758, 11.787573], [2.758, 2.758, 19.645955], [2.802361, 5.470974, 1.964595], [2.802361, 5.470974, 9.822977], [2.802361, 5.470974, 17.681359], [0.058822, 2.700937, 1.964595], [0.058822, 2.700937, 9.822977], [0.058822, 2.700937, 17.681359], [2.713639, 0.045026, 5.893786], [2.713639, 0.045026, 13.752168], [5.457178, 2.815063, 5.893786], [5.457178, 2.815063, 13.752168], [5.457178, 2.815063, 21.61055], [1.131581, 1.720457, 23.618034], [1.131536, 1.719614, 31.658749], [1.131491, 1.718771, 39.699464], [3.79532, 1.131376, 23.623525], [3.795275, 1.130533, 31.66424], [3.79523, 1.12969, 39.704955], [3.795331, 1.131587, 0.002796], [1.720657, 4.384203, 23.617933], [1.720612, 4.38336, 31.658648], [1.720567, 4.382517, 39.699363], [4.384397, 3.795122, 23.623425], [4.384352, 3.794279, 31.66414], [4.384307, 3.793436, 39.704855], [4.384408, 3.795333, 0.002696], [0.003981, -0.000566, 25.699349], [0.003936, -0.001409, 33.740064], [0.003891, -0.002252, 41.780779], [2.754123, 2.757977, 25.653454], [2.754078, 2.757134, 33.694169], [2.754033, 2.756291, 41.734884], [1.471241, 1.287062, 27.643657], [1.471196, 1.286219, 35.684372], [1.471151, 1.285376, 43.725087], [4.228273, 1.470635, 27.638165], [4.228228, 1.469792, 35.67888], [4.228183, 1.468949, 43.719595], [1.28766, 4.0441, 27.644008], [1.287615, 4.043257, 35.684723], [1.28757, 4.042414, 43.725438], [4.044692, 4.227674, 27.638516], [4.044647, 4.226831, 35.679231], [4.044602, 4.225988, 43.719946], [5.511997, 0.000144, 21.542109], [5.511952, -0.000699, 29.582824], [5.511907, -0.001542, 37.623539], [5.511862, -0.002385, 45.664254], [2.76181, 2.756758, 29.62872], [2.761765, 2.755915, 37.669435], [2.76172, 2.755072, 45.71015], [-1.1e-05, -0.000211, 23.620729], [-5.6e-05, -0.001054, 31.661444], [-0.000101, -0.001897, 39.702159], [2.757989, 2.757789, 23.620729], [2.757944, 2.756946, 31.661444], [2.757899, 2.756103, 39.702159], [2.758, 2.758, -0.0], [-3.4e-05, -0.000632, 27.641087], [-7.9e-05, -0.001475, 35.681802], [-0.000124, -0.002318, 43.722517], [2.757966, 2.757368, 27.641087], [2.757921, 2.756525, 35.681802], [2.757876, 2.755682, 43.722517], [2.757578, -0.001053, 25.70743], [2.757533, -0.001896, 33.748145], [2.757488, 5.513261, 41.78886], [0.000402, 2.75721, 25.707171], [0.000357, 2.756367, 33.747886], [0.000312, 2.755524, 41.788601], [2.7584, 0.000631, 21.534029], [2.758355, -0.000212, 29.574744], [2.75831, -0.001055, 37.615459], [2.758265, -0.001898, 45.656174], [5.515531, 2.757526, 29.575002], [5.515486, 2.756683, 37.615717], [5.515441, 2.75584, 45.656432]]}, "structure_after_relaxing_A": {"symbols": ["O", "O", "O", "O", "O", "O", "O", "O", "O", "O", "O", "O", "O", "O", "O", "O", "O", "O", "O", "O", "O", "O", "O", "O", "O", "O", "O", "O", "O", "O", "O", "O", "O", "Sb", "Sb", "Sb", "Sb", "Sb", "Sb", "Sb", "Sb", "Sb", "Sb", "Sb", "K", "K", "K", "Na", "Na", "Na", "K", "K", "Na", "Na", "Na", "O", "O", "O", "O", "O", "O", "O", "O", "O", "O", "O", "O", "O", "O", "O", "O", "O", "O", "O", "O", "O", "O", "O", "O", "O", "O", "O", "O", "O", "O", "O", "O", "O", "O", "O", "O", "O", "O", "O", "Zr", "Zr", "Zr", "Ti", "Ti", "Ti", "Ti", "Ti", "Ti", "Ti", "Ti", "Ti", "Ti", "Sr", "Sr", "Sr", "Sr", "Sr", "Sr", "Sr", "Sr", "Sr", "Sr", "Sr", "Sr", "Sr"], "cell": [[5.516, 0.0, 0.0], [0.0, 5.516, 0.0], [-0.000146, -0.00274, 47.742874]], "positions": [[1.338005, 1.430326, 47.488505], [1.177326, 1.580605, 7.575973], [1.180069, 1.581207, 15.425086], [3.976721, 1.218639, 7.859065], [3.98298, 1.230836, 15.71381], [1.465471, 4.183075, 47.615954], [1.539279, 4.297361, 7.857699], [1.529231, 4.29363, 15.717228], [4.338674, 3.935395, 8.14079], [4.331356, 3.947102, 15.992117], [0.115107, 0.230745, 1.944955], [0.14704, 0.265925, 9.822977], [0.152297, 0.293046, 17.666249], [2.611862, 2.654323, 1.923114], [2.491161, 2.611451, 9.822977], [2.47688, 2.611712, 17.68596], [1.160843, 1.598707, 4.15899], [1.177326, 1.580605, 12.069981], [1.192521, 1.561971, 19.965931], [3.959818, 1.197011, 3.90713], [3.976721, 1.218639, 11.78689], [3.914721, 1.137537, 19.69367], [1.559601, 4.318314, 3.878091], [1.539279, 4.297361, 11.788255], [1.622492, 4.370028, 19.691767], [4.360584, 3.923648, 3.650247], [4.338674, 3.935395, 11.505164], [4.393347, 3.886777, 19.287874], [5.382131, 5.254885, 5.888283], [5.36896, 5.250075, 13.752168], [3.010544, 2.89902, 5.881335], [3.024839, 2.904549, 13.752168], [2.989627, 2.918512, 21.590135], [0.01821, -0.005741, -0.013353], [0.0, 0.0, 7.858382], [-0.001027, 0.004597, 15.706637], [2.758, 2.758, 7.858382], [2.756286, 2.761278, 15.71875], [-2.2e-05, -0.000353, 3.918543], [0.0, 0.0, 11.787573], [0.000713, -0.01617, 19.613154], [2.762924, 2.759945, 3.900788], [2.758, 2.758, 11.787573], [2.779367, 2.764099, 19.660249], [2.803945, 5.483913, 1.864953], [2.802361, 5.470974, 9.822977], [2.805589, 5.472601, 17.664789], [0.050491, 2.710658, 1.919808], [0.058822, 2.700937, 9.822977], [0.069977, 2.694957, 17.61853], [2.709763, 0.045867, 5.880078], [2.713639, 0.045026, 13.752168], [5.456649, 2.813663, 5.877946], [5.457178, 2.815063, 13.752168], [5.450939, 2.808698, 21.744494], [1.19376, 1.659327, 23.453364], [1.131536, 1.719614, 31.658749], [1.124449, 1.722924, 39.690447], [3.832354, 1.177429, 23.709871], [3.795275, 1.130533, 31.66424], [3.79605, 1.127792, 39.713011], [4.078575, 1.309648, -0.150975], [1.670425, 4.350374, 23.70576], [1.720612, 4.38336, 31.658648], [1.718731, 4.384406, 39.715896], [4.305693, 3.870487, 23.850114], [4.384352, 3.794279, 31.66414], [4.380789, 3.800502, 39.741316], [4.249013, 4.02193, 0.048782], [0.085875, 0.094805, 25.713827], [0.003936, -0.001409, 33.740064], [0.039483, 0.038207, 41.80716], [2.64644, 2.67363, 25.669568], [2.754078, 2.757134, 33.694169], [2.728471, 2.717304, 41.742481], [1.463087, 1.294347, 27.737854], [1.471196, 1.286219, 35.684372], [1.449445, 1.300045, 43.819116], [4.210305, 1.452534, 27.647607], [4.228228, 1.469792, 35.67888], [4.215384, 1.443327, 43.751037], [1.305199, 4.053748, 27.655974], [1.287615, 4.043257, 35.684723], [1.305775, 4.062764, 43.737327], [4.067327, 4.197406, 27.575243], [4.044647, 4.226831, 35.679231], [4.068282, 4.210512, 43.66846], [5.358103, -0.228062, 21.544145], [5.477422, -0.030201, 29.587256], [5.511907, -0.001542, 37.623539], [5.445979, -0.099936, 45.73253], [2.785229, 2.782351, 29.63543], [2.761765, 2.755915, 37.669435], [2.83006, 2.829778, 45.698943], [-0.01713, 0.002407, 23.622278], [-5.6e-05, -0.001054, 31.661444], [0.002288, -0.001023, 39.702872], [2.749956, 2.771867, 23.711353], [2.757944, 2.756946, 31.661444], [2.753353, 2.749928, 39.726499], [2.768966, 2.7458, 0.021466], [0.008714, -0.009319, 27.635854], [-7.9e-05, -0.001475, 35.681802], [0.004011, -0.005366, 43.727624], [2.752034, 2.733958, 27.670865], [2.757921, 2.756525, 35.681802], [2.768577, 2.762311, 43.764607], [2.766579, -0.020556, 25.723988], [2.757533, -0.001896, 33.748145], [2.758792, 5.515481, 41.803028], [0.010231, 2.74017, 25.707491], [0.000357, 2.756367, 33.747886], [0.004984, 2.753111, 41.807009], [2.693949, 0.074425, 21.733532], [2.768184, -0.017138, 29.578154], [2.75831, -0.001055, 37.615459], [2.764438, -0.0042, 45.681979], [5.511962, 2.754405, 29.574304], [5.515486, 2.756683, 37.615717], [5.518475, 2.754141, 45.700274]]}}, "run_times": ["r²SCAN relaxation of a strained layer in the DFT code, 4 runs (20 atoms): 55 to 155 s each on 16 vCPUs (Intel Xeon).", "r²SCAN bands and permittivity of a strained layer in the DFT code, 2 runs (20 atoms): 106 to 171 s each on 16 vCPUs (Intel Xeon).", "r²SCAN, HSE06, dielectric-dependent hybrid and spin–orbit levels of a strained layer in the DFT code, 2 runs (20 atoms): 198 to 207 s each on 16 vCPUs (Intel Xeon).", "r²SCAN relaxation of the superlattice (120 atoms): 347 s on 16 vCPUs (Intel Xeon)."]}